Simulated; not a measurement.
{"formula": "CoNb3S6", "space_group": "P6_322", "property": "surface energy and work function", "of": {"face": "(1 0 -1 1)", "terminations": ["S, with Nb at 0.60 Å, S at 0.77 Å, S at 1.21 Å, Nb at 1.36 Å, S at 1.55 Å and Co at 1.75 Å beneath it as cut", "S, with Nb at 0.61 Å, S at 0.77 Å, S at 1.22 Å, Nb at 1.36 Å, S at 1.55 Å, S at 1.98 Å, Nb at 2.15 Å, S at 2.32 Å and Co at 2.53 Å beneath it as cut"]}, "method": {"name": "r²SCAN on a slab", "program": "dft", "known_error": "In our r²SCAN tests on four faces of Fe and Ni, work functions were 0.25 to 1.0 eV too low, and Fe's mean surface energy matched measurement; other magnets' are untested."}, "notes": ["The slab was started in the crystal's magnetic order, and no other was tried at the face.", "The surface stress is rough: in our test on one face of a metal, it went from 0.8 to 1.9 N/m with the mesh and the thickness.", "The moments are sizes, for each element's outermost atoms, however deep those lie. Each is within a sphere whose radius is about 0.4 of its atom's shortest bond, so a change in that bond at the face changes the value by that alone.", "The cut isn't flat, but goes round some atoms.", "The slab's two sides differ, so its energy and stress are their means, and any pair of numbers is in the order of the terminations.", "The slab is bare and stoichiometric. A learned potential (PET-OMat) chose its cut and starting positions, from which r²SCAN relaxed it, with its middle held. A reconstruction may have been missed, and no other thickness was tried.", "The remaining notes are on the crystal's structure and ground state.", "Without a U, r²SCAN can turn an insulating sulfide or selenide with moments into a metal, as r²SCAN did GaV₄S₈ in our tests, though most such metals had no gap in HSE06 either.", "r²SCAN can give a metal moments that are too large, or that the real one lacks, and can choose the wrong order."], "caution": "The crystal's structure or ground state is in some doubt; see the notes after the results.", "values": {"mean_surface_energy_J_per_m2": 1.39, "work_function_eV": [4.51, 4.54], "mean_tensile_surface_stress_averaged_over_directions_N_per_m": 0.2, "outer_atoms_move_out_from_slab_middle_A": [{"S": 0.03}, {"S": 0.02}], "moment_within_spheres_of_topmost_atoms_μB": [{"Co": 1.75}, {"Co": 1.86}], "their_moment_within_spheres_in_the_crystal_μB": [{"Co": 2.09}, {"Co": 2.09}]}, "structure": {"cell": {"a": 5.802, "c": 11.982}, "sites": [["Co", "2c", "1/3", "2/3", 0.25], ["Nb", "2a", 0, 0, 0], ["Nb", "4f", "1/3", "2/3", 0.5019], ["S", "12i", 0.0015, 0.3336, 0.3701]], "relaxed_in": "r²SCAN", "starting_structure": "a calculated one from the Materials Project", "slab": {"atoms": 120, "thickness_A": 13.9, "surface_cell": {"a": 11.6, "b": 13.31, "gamma": 77.4}}}, "ground_state": {"method": "r²SCAN", "program": "dft", "energy_above_hull_meV_per_atom": 0, "magnetic_order": "antiferromagnetic"}, "notes_on_the_results": {"notes": ["The cut breaks 10.6 Nb–Nb (3.35 to 3.36 Å), 10.6 Nb–S (2.47 to 2.49 Å) and 4.0 Co–S (2.40 to 2.41 Å) bonds per nm², for the two new faces together.", "Another cut of this face gives 1.4 J/m², as the mean of its two sides.", "The remaining notes are on the crystal's structure and ground state.", "In its magnetic order, a distortion shifts atoms by up to 0.01 Å, which is averaged out in the structure that is given."]}, "run_times": {"this_property": ["The learned potential PET-OMat, first guess at the structure, which DFT may not use (40 atoms): 12 s on 4 vCPUs (AMD EPYC).", "The learned potential PET-OMat, screening and relaxations of candidate slabs, 5 runs: from 10 s (at most 96 atoms) to 4.0 min (at most 152 atoms, 3 faces) on 16 vCPUs, summing to 10 min.", "r²SCAN relaxation in a fixed cell, 4 runs (28 k-points, spin-polarised, cell with vacuum): from 2.0 min (40 atoms, 4 steps) to 12 min (80 atoms, 11 steps) on 16 vCPUs (AMD EPYC), summing to 25 min.", "r²SCAN relaxation in a fixed cell, 2 runs (120 atoms, 12 k-points, spin-polarised, cell with vacuum): 8.0 min (7 steps) and 41 min (23 steps) on 32 vCPUs (AMD EPYC).", "r²SCAN single point, 7 runs (spin-polarised): from 2.2 min (40 atoms, 60 k-points, cell with vacuum) to 11 min (80 atoms, 50 k-points, cell with vacuum) on 16 vCPUs (AMD EPYC), summing to 35 min.", "r²SCAN single point, 2 runs (120 atoms, 25 k-points, spin-polarised, cell with vacuum): 8.4 to 9.2 min each on 32 vCPUs (AMD EPYC).", "Together these used 54 vCPU-hours.", "These runs were for 6 cuts of its faces together."]}}